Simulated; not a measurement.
{"formula": "SrSnO3", "space_group": "I4/mcm", "property": "point defect", "of": {"defect": "F on O's site", "site": ["O", "4a", 0, 0, 0.25]}, "method": {"name": "HSE06 supercell at one k-point, with the atoms held where r²SCAN left them after a search in PBEsol, and corrected for its size", "program": "VASP 6.6.1, with our DFT code for the band gap and the permittivities, and pydefect 0.10.1 for the correction", "known_error": "Twenty donors' levels were 0.13 eV from measured ones on average, but the eight deeper than 0.1 eV were 0.3 off and the worst 1.2."}, "notes": ["Only the nearest neighbours are listed, so longer bonds may be left out.", "The remaining notes are on the crystal's structure and ground state.", "A real form can lie above another if it is made at high pressure or temperature. DFT can also misrank two forms, as r²SCAN puts rutile above anatase, and hcp Co above bcc.", "The gap in r²SCAN is typically 20 to 30% too narrow, by our tests."], "caution": "Some of these results are doubtful; see the notes after them.", "values": {"host_band_gap_eV": 3.48, "stable_charges": [1, 0], "transition_levels": [{"charges": "+1/0", "above_valence_band_eV": 3.47, "below_conduction_band_eV": 0.01, "kind": "shallow donor"}]}, "structure": {"cell": {"a": 5.675, "c": 8.225}, "sites": [["Sr", "4b", 0, 0.5, 0.25], ["Sn", "4c", 0, 0, 0], ["O", "4a", 0, 0, 0.25], ["O", "8h", 0.1979, 0.6979, 0]], "relaxed_in": "r²SCAN", "starting_structure": "a calculated one from the Materials Project"}, "ground_state": {"method": "r²SCAN", "program": "our DFT code", "energy_above_hull_meV_per_atom": 7, "magnetic_order": "none"}, "notes_on_the_results": {"notes": ["Charges from +1 to −1 were calculated, in a supercell of 60 atoms whose images lie 9.9 Å apart. There, at one mean-value k-point, away from Γ, VASP relaxed eight defect structures with PBEsol, and then, with r²SCAN, the best at each charge that the defect held. A relaxation stops, often at its first step in the second functional, once it is predicted to gain under 4 meV more in the first or 8 meV in the second, and that gain is counted. One that runs out of steps may have up to 50 meV left. The size correction (after Kumagai and Oba) uses a static permittivity of 15.2 to 18.8 by axis. Of two sites it is on the one that is lowest at a charge of +1, by 0.01 eV in PBEsol. Its other charges were started only there, and on another site its levels may differ.", "VASP then ran HSE06 on two of the defect's structures and on the perfect cell, with the atoms held. Those are the states that were stable in r²SCAN or might become so, and the hybrid hasn't tested any other charge. The valence-band top is the perfect cell's highest level, moved by r²SCAN's step from its k-point to the true top, and the gap of 3.5 eV is HSE06's by our DFT code. These values leave out spin–orbit coupling, which hardly changes the ground state's gap.", "As the Fermi level rises through the gap, the defect's charge goes from +1 to 0. (+1/0) is shallow: no deeper state of its electron was found, and a hydrogen-like model with a calculated band mass of 0.31 free-electron masses binds it by roughly 0.014 eV. No negative state was found to be stable in the gap.", "Counting from the valence-band top, the study from r²SCAN's energies, in the same gap, has (+1/0) shallow, about 0.014 eV from the conduction-band bottom by a hydrogen-like model.", "At a charge of +1, it has 2 Sn at 2.20 Å and 4 Sr at 2.69 to 3.15 Å, where O had 2 Sn at 2.06 Å and 4 Sr at 2.84 Å.", "In HSE06 some of the charge is in a band at a charge of 0, so that state is left out.", "At a charge of −1 the extra electrons spread widely from each of the search's usual starting structures that settled in PBEsol, whose conduction band lies too low. So two distorted starting structures were relaxed again at a k-point where that band lies 1.04 eV higher. The lowest structure that kept those electrons localised was relaxed in r²SCAN at the usual k-point, and kept them there too.", "These further numbers aren't settled. A state at a charge of 0 isn't counted, since some of the charge is in a band. If it is counted, then by HSE06's own states, at +1 and 0, (+1/0) lies 0.66 eV inside the conduction band. The energy of so spread an electron depends on the cell. At its one k-point, the perfect crystal's lowest empty level lies 1.02 eV above the conduction-band bottom, and the electron gains up to 0.16 eV by exchange with itself.", "A shallow level's depth isn't the hybrid's own, since the model takes its mass and permittivity from the study in r²SCAN. HSE06 often makes so wide a gap too narrow, by a few tenths of an eV or, in the widest, by over 2 eV, so levels may lie further from one edge or both than is given, and one just inside the true gap may be missed.", "The remaining notes are on the crystal's structure and ground state.", "The crystal lies 7 meV per atom above another structure of this formula, a measured one (COD 9014162) in space group Pnma."]}, "run_times": {"this_property": ["Our DFT code, HSE06 single point with band energies (10 atoms, 75 k-points, bands at 3 k-points): 27 s on 16 vCPUs (AMD EPYC).", "Our DFT code, r²SCAN single point with band energies (10 atoms, 5×5×5 k-mesh, bands at 4 k-points): 6 s on 4 vCPUs (AMD EPYC).", "Our DFT code, r²SCAN DFPT Γ-point phonons, permittivity and Born charges with their ground state (10 atoms, 5×5×5 k-mesh, further k-points of its own for the field's response): 19 s on 16 vCPUs (AMD EPYC).", "pydefect, finite-size charge corrections, 9 runs: 2 to 3 s each on 4 vCPUs, summing to 25 s.", "Its runs, timed or not, include those on the perfect crystal, and the semilocal search for the defect's structures."]}}